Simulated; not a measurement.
{"property": "adsorption energy", "adsorbate": "SiCl2", "adsorbate_name": "silicon dichloride", "adsorbate_formula": "Cl2Si", "surface": "bare Cu(111)", "series": ["Adsorption of SiClx on bare Cu(111), changing the number of Cl", "Adsorption of SiCl2 on the close-packed faces of bare metals, changing the metal", "Adsorption of SiCl2 on the metals, nitrides and oxides that meet in selective deposition, changing the surface"], "definition": "The energy of the slab with one adsorbate, less those of the relaxed clean slab and the free adsorbate, so that a negative one means binding. It has no zero-point, thermal or spin–orbit term.", "method": "Plane-wave PAW DFT, with a dipole correction and Gaussian smearing of 0.2 eV, extrapolated to none. r²SCAN+rVV10 relaxed the slabs at a cutoff of 570 eV with a shifted 2×2 mesh, and their energies are single points with a shifted 4×4 mesh. rev-vdW-DF2 and vdW-DF2 each relaxed the lowest structure and its references again, with no search of its own (so a looser form may be lower in it) and with the slab scaled to its own lattice, at 510 eV (570 for vdW-DF2). The free adsorbate is in a box, at Γ with 0.01 eV of smearing. The DFT code's cutoffs are the middle of a smooth edge, and its single points have its search for lower electronic states. The slab's runs have no spin.", "slab": "The slab was cut from the bulk crystal, with 4 atomic layers. The lowest 2 are held at the bulk's places. Its cell has 64 Cu, and one adsorbate on one side, which is 1.14 per nm².", "search": "The learned potential PET-MAD with D3 and another learned potential proposed poses from 208 starts and 24 further moves. DFT took a few steps in 13 trials, and went on to relax 4. The search was for the whole molecule, and didn't look for its reactions, whose products may lie much lower. Starts were put in contact, so a barrier may lie between the gas and a structure here.", "known_errors": "Against 21 measured energies of atoms, CH₃, CO and NO on late transition metals, most at a higher coverage than ours, r²SCAN+rVV10 failed our check. It missed them by 0.55 eV on average (23% of their mean), always binding too strongly, and changes between like cases by 0.14 eV (38%). The other methods' errors in the energies were 20% in rev-vdW-DF2, 8% in vdW-DF2 and 8% in RPBE. For CO and NO alone r²SCAN+rVV10's error was 51%, and it put CO on another site on 4 of 5 metals where it is measured on top. None of those adsorbates had Cl or Si. Against the RPA on its own structures, on Cu, Ru, Mo and TiN, r²SCAN+rVV10 bound molecules more strongly by 0.42 eV on average (44%, in 38 cases), and atoms and radicals by 0.45 eV (12%, in 17). rev-vdW-DF2 did so by 21% and 13%. In 70 random cases, two searches that were at least as thorough as this one differed by over 0.05 eV in five (by up to 1.2 eV, or about 50%), and in a sixth only one of them found a minimum with the molecule whole. So a lower structure is missed in a few per cent or more. In 25 cases, 1.3 to 2 times the area moved the energy by 0.02 eV on average (1%), and 0.19 at most. On ten metallic faces two more held layers moved CO's and O's energies by 0.06 eV on average (2%), and by 0.13 at most.", "adsorption_energy_eV": {"r²SCAN+rVV10": -2.37, "rev-vdW-DF2": -1.88, "vdW-DF2": -1.11}, "agreement": "The 3 functionals agree on the sign. They span 1.26 eV, or 53% of r²SCAN+rVV10's value.", "lower_product_from_another_start": {"about": "So in r²SCAN+rVV10 the whole adsorbate is at best metastable. The barrier to this wasn't calculated and may be high, and other products may lie lower.", "binding": "It is split into ClSi (bonded to the surface's Cu) and Cl (bonded to the surface's Cu). Within the adsorbate 1 Si–Cl bond opened.", "energy_from_the_same_zero_eV": {"r²SCAN+rVV10": -2.59, "rev-vdW-DF2": -1.97, "vdW-DF2": -1.01}}, "in_r²SCAN+rVV10": {"geometry": {"about": "A bond here is a distance within 0.4 Å of the sum of two covalent radii, or 0.3 Å with H.", "binding": "Its Si is bonded to 3 Cu of the surface, in a hollow with no atom of the next layer beneath it.", "bonds_to_the_surface": {"adsorbate Si (which had bonds to 2 Cl) to surface Cu": {"ang": [2.27, 2.27, 2.79], "bond_index_ICOBI": [0.4, 0.4, 0.11]}}, "height_of_its_lowest_Si_over_the_outermost_Cu_ang": 1.85, "its_most_changed_bonds_free_and_adsorbed_ang": {"Si–Cl": [[2.079, 2.076], [2.08, 2.078]]}, "angles_free_and_adsorbed_deg": {"at its bonded Si": [[101.5], [102.6]]}, "largest_move_in_the_slab_but_for_H_ang": {"Cu": 0.05}, "shortest_distance_to_its_periodic_images_ang": 7.44}, "parts_of_the_energy_eV": {"straining_the_slab": 0.03, "straining_the_adsorbate": 0.0, "joining_the_two_in_those_shapes": -2.4}, "rVV10's_term_within_the_whole_eV": -0.35, "bader_charges_e": {"net_on_the_adsorbate's_atoms": 0.06, "at_its_closest_bonds_before_and_after": {"adsorbate Si (which had bonds to 2 Cl)": [1.51, 1.57], "surface Cu": [-0.03, -0.15]}}, "dipole_of_the_free_adsorbate_debye": 0.78, "work_function_clean_and_covered_eV": [4.93, 5.11], "d_band_centre_of_the_clean_site_from_the_fermi_level_eV": {"Cu": -2.61}, "vibrations": {"about": "Harmonic and unscaled. The slab is fixed but for atoms bonded to the adsorbate (unless 6.5 or more times as heavy as their partner), so some modes are partly the slab's. The zero-point change is with all of it fixed. The adsorbed list has only modes with over 12% of their kinetic energy on the adsorbate. Modes against the surface are rough, and those under 100 cm⁻¹ aren't listed.", "free_per_cm": [509, 504, 197], "adsorbed_per_cm": [525, 499, 277, 243, 199, 182, 163, 145, 132], "change_of_zero_point_energy_on_adsorption_eV": 0.03}, "structure": {"about": "In Å, from the slab's nearest atom, with z along the outward normal.", "cell_ang": [[10.07, 0.0, 0.0], [-5.035, 8.721, 0.0], [0.0, 0.0, 27.0]], "adsorbate": ["Si -0.72 -1.09 1.85", "Cl 0.67 -1.90 3.16", "Cl -2.14 -0.27 3.13"], "nearest_atoms_of_the_slab": ["Cu 0.00 0.00 0.00", "Cu -1.31 -2.26 0.00", "Cu -2.54 -0.04 0.02", "Cu 1.23 -2.22 0.02", "Cu -1.28 2.15 -0.01", "Cu -3.81 -2.23 -0.01", "Cu 2.50 -0.03 -0.01", "Cu -0.03 -4.41 -0.01", "Cu -0.02 -1.50 -2.06", "Cu 1.24 2.15 0.00"]}}, "as_the_other_functionals_relaxed_it": {"rev-vdW-DF2": {"lattice_longer_by_percent": 1.3, "binding": "Its Si is bonded to 2 Cu of the surface.", "bond_from_its_Si_to_Cu_ang": 2.29}, "vdW-DF2": {"lattice_longer_by_percent": 5.4, "binding": "Its Si is bonded to 2 Cu of the surface.", "bond_from_its_Si_to_Cu_ang": 2.36}}, "orbital_levels_from_the_vacuum_eV": {"about": "An empty level within 1.2 eV of the vacuum is left out.", "r²SCAN+rVV10": {"free_adsorbate": {"highest_filled": -6.88, "lowest_empty": -3.58}}}, "runs_below": "They are those on the slab with its adsorbate, and any that ran out of memory. The references' had like inputs, and are left out with their warnings. The first steps were stopped after six on purpose, which the DFT code can call a failure.", "run_times": ["relaxations with a learned potential, and not DFT (67 atoms): 15 s on one shared H100.", "search for poses with the learned potential PET-MAD-S 1.6.0 and D3 (67 atoms): 761 s on 16 vCPUs (AMD EPYC).", "r²SCAN+rVV10 first steps from several poses in the DFT code, 4 runs (67 atoms): 383 to 742 s each on 8 vCPUs (AMD EPYC).", "r²SCAN+rVV10 relaxation, 2 runs (67 atoms): 91 to 236 s each on 8 vCPUs (AMD EPYC).", "r²SCAN+rVV10 forces at displaced structures, for vibrations, in the DFT code (67 atoms): 2,528 s on 8 vCPUs (AMD EPYC).", "r²SCAN+rVV10 single point, 2 runs (67 atoms): 255 to 630 s each on 16 vCPUs (AMD EPYC).", "rev-vdW-DF2 relaxation, 2 runs (67 atoms): 106 to 127 s each on 8 vCPUs (AMD EPYC).", "rev-vdW-DF2 single point, 2 runs (67 atoms): 69 to 76 s each on 16 vCPUs (AMD EPYC).", "vdW-DF2 relaxation, 2 runs (67 atoms): 184 to 356 s each on 8 vCPUs (AMD EPYC).", "vdW-DF2 single point, 2 runs (67 atoms): 105 to 118 s each on 16 vCPUs (AMD EPYC, Intel Xeon)."]}